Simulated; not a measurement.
{"formula": "HfTaNi4", "space_group": "Imma", "property": "Bader charges", "method": {"name": "r²SCAN, with Bader's analysis of the density", "program": "our DFT code", "known_error": "In our tests on over 100 crystals, our DFT code's and VASP's mean charges of an element differed by 0.01 e in the median, and by about 0.3 e at most, in perchlorates, where our DFT code's match a calculation with all the electrons."}, "notes": ["Sites are numbered by element in the order of the structure's list, and are given only where an element's atoms differ by 0.05 e or more.", "A Bader charge is not an oxidation state: in a salt it's usually smaller, and in an alloy it also counts how the atoms share the space.", "Our own script averages the atoms' charges, and gives any maximum of the density on a bond between two like atoms of a non-metal or metalloid to those atoms.", "Electrons between the atoms, as in an electride, count as an atom's unless the density has a maximum there.", "The values leave out spin–orbit coupling."], "values": {"mean_charges_e": {"Hf": 1.55, "Ta": 1.22, "Ni": -0.69}, "charges_of_unlike_sites_e": {"Ni1": -0.73, "Ni2": -0.66}, "mean_basin_volumes_Å3": {"Hf": 12.6, "Ta": 13.3, "Ni": 13.6}}, "structure": {"cell": {"a": 4.489, "b": 7.938, "c": 9.02}, "sites": [["Hf", "4e", 0, 0.25, 0.1246], ["Ta", "4e", 0, 0.25, 0.6242], ["Ni", "8h", 0, 0.0817, 0.3818], ["Ni", "8h", 0, 0.0864, 0.8658]], "relaxed_in": "r²SCAN", "starting_structure": "a calculated one from the Alexandria database"}, "ground_state": {"method": "r²SCAN", "program": "our DFT code", "energy_above_hull_meV_per_atom": 65, "magnetic_order": "none"}, "run_times": {"this_property": ["Our DFT code, r²SCAN single point with Bader charges (12 atoms, 540 k-points): 96 s on 4 vCPUs (Intel Xeon)."]}}